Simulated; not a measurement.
{"formula": "BaAgP3O9", "space_group": "P2_12_12_1", "property": "piezoelectric response", "method": {"name": "r²SCAN, from the Berry phases and stresses of strained cells, the Born charges and the vibrations at Γ, at 0 K", "program": "dft", "known_error": "In our tests of r²SCAN on three crystals like wurtzite, d₃₃ was 2 to 20% from the measured one, and a soft crystal's coefficients, or those whose electrons' and atoms' parts largely cancel, can be much further off."}, "notes": ["The coefficients are the independent ones of one domain, in Voigt's notation, with x along a and y in the plane of a and b. e is for a held strain, and d for a free crystal. Both change sign in the inverted crystal.", "The remaining notes are on the crystal's structure and ground state.", "r²SCAN puts Cu's and Ag's filled d levels too high, so such a compound's gap is typically 0.8 to 1.5 eV too narrow, and can close."], "structure": {"cell": {"a": 5.91, "b": 11.113, "c": 12.358}, "sites": [["Ag", "4a", 0.1029, 0.0166, 0.3665], ["Ba", "4a", 0.0958, 0.3904, 0.4187], ["P", "4a", 0.0896, 0.2956, 0.6854], ["P", "4a", 0.1055, 0.6537, 0.6432], ["P", "4a", 0.1113, 0.9138, 0.6317], ["O", "4a", -0.0075, 0.0627, 0.9308], ["O", "4a", 0.0139, 1.001, 0.5526], ["O", "4a", 0.0837, 0.1797, 0.763], ["O", "4a", 0.0766, 0.4021, 0.7732], ["O", "4a", 0.1062, 0.7815, 0.5806], ["O", "4a", 0.1154, 0.7979, 0.886], ["O", "4a", 0.1633, 0.0587, 0.1796], ["O", "4a", 0.1733, 0.3673, 0.1978], ["O", "4a", 0.1886, 0.6994, 0.1287]], "relaxed_in": "r²SCAN", "starting_structure": "a measured one from the Crystallography Open Database"}, "values": {"largest_longitudinal_e_C_per_m2": 0.02, "largest_longitudinal_d_pC_per_N": 0.5, "largest_shear_d_pC_per_N": 4.2, "size_of_hydrostatic_d_pC_per_N": 0.0, "largest_longitudinal_g_mV_m_per_N": 7.5, "largest_thickness_coupling_k2_percent": 0.0, "largest_shear_thickness_coupling_k2_percent": 0.3, "largest_clamped_film_e31f_C_per_m2": 0.1, "largest_harvesting_figure_GPa": 0.17, "e_C_per_m2": {"e14": -0.07, "e25": 0.02, "e36": 0.1}, "d_pC_per_N": {"d14": -3.0, "d25": 1.2, "d36": 4.2}, "elastic_constants_GPa": {"C11": 46.5, "C12": 34.0, "C13": 30.7, "C22": 66.3, "C23": 26.4, "C33": 75.8, "C44": 23.3, "C55": 15.5, "C66": 23.4}}, "ground_state": {"method": "r²SCAN", "program": "dft", "energy_above_hull_meV_per_atom": 0, "magnetic_order": "none"}, "notes_on_the_results": {"notes": ["The longitudinal e is largest in size along (x, y, z) = (0.58, 0.58, 0.58), at +0.02 C/m². Of that, +0.01 comes from the electrons with the atoms held, and +0.01 from the atoms' shifts.", "A plate's most nearly longitudinal thickness vibration has a coupling k² of under 0.1%, however the plate is cut. A shear thickness vibration's k² is up to 0.3%, with the normal along (x, y, z) = (0.00, 0.66, 0.75). Its motion is along (x, y, z) = (1.00, 0.00, 0.00), with an e of 0.06 C/m² in size and a stiffness at zero field of 19.0 GPa. The static permittivity along that normal is 6.7.", "In a film that its substrate holds in the plane, the transverse coefficient e₃₁,f, which is the charge on its faces for a stretch in the plane, is up to 0.10 C/m² in size, with the film's normal along c. With that normal, e₃₁,f is −0.10 C/m² for a stretch along (x, y, z) = (0.71, −0.71, 0.00), against +0.10 for one across that. Of the −0.10, 0.00 comes from the electrons with the atoms held, and −0.10 from the atoms' shifts, to which the vibration at 115 cm⁻¹ (58% O, 25% Ba and 13% P, by kinetic energy) gives −0.15. The harvesting figure e₃₁,f²/ε is up to 0.17 GPa, with the normal along c, where the film's relative permittivity is 6.3.", "In size, the largest longitudinal d is 0.5 pC/N, along (x, y, z) = (0.58, 0.58, 0.58). The largest voltage coefficient g of a plate with electrodes on its faces, which is d over the free crystal's permittivity, both along its normal, is 7.5 mV m/N, along (x, y, z) = (0.57, 0.57, 0.59). The largest shear coefficient of any cut is 4.2 pC/N in size, with the field along c, and the shear in the plane normal to the field. The crystal isn't polar, so an equal pressure on all sides gives no polarisation."]}, "run_times": {"this_property": ["r²SCAN DFPT Γ-point phonons, permittivity and Born charges with their ground state (56 atoms, 12 k-points, further k-points of its own for the field's response): 6.8 min on 16 vCPUs (AMD EPYC).", "r²SCAN single point with Berry-phase polarisation, 7 runs (56 atoms, 30 k-points): 24 to 40 s each on 16 vCPUs (AMD EPYC), summing to 3.7 min.", "Together these used 2.8 vCPU-hours."]}}